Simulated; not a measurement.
{"formula": "VWN", "space_group": "P4/nmm", "property": "plasma frequency and Fermi velocity", "method": {"name": "r²SCAN", "program": "The DFT code and BoltzTraP2 26.3.1", "known_error": "In our tests on 28 metals, its plasma frequencies missed the measured ones by 13% in the median and were mostly too high, most of all in the magnets Fe and FeSn, at 1.7 and 2.6 times the measured."}, "notes": ["BoltzTraP2 interpolated the bands from 1800 irreducible k-points. The sums over the Fermi surface are at 300 K, without spin–orbit coupling. The plasma frequency is Drude's, unscreened. All electrons are taken to have one mean free path λ, which isn't calculated. Correlations that make electrons heavier are left out."], "values": {"plasma_frequency_eV": 3.49, "rms_fermi_velocity_1e5_m_per_s": 3.61, "resistivity_times_mean_free_path_1e-16_ohm_m2": 16.0, "lowest_plasma_frequency_eV": 2.38, "highest_plasma_frequency_eV": 3.92, "resistivity_times_mean_free_path_along_best_axis_1e-16_ohm_m2": 13.4, "resistivity_times_mean_free_path_along_worst_axis_1e-16_ohm_m2": 26.2}, "structure": {"origin_choice": 2, "cell": {"a": 2.899, "c": 7.923}, "sites": [["V", "2c", 0.25, 0.25, 0.1472], ["W", "2c", 0.25, 0.25, 0.6193], ["N", "2c", 0.25, 0.25, 0.8789]], "relaxed_in": "r²SCAN", "starting_structure": "a calculated one from the Alexandria database"}, "ground_state": {"method": "r²SCAN", "program": "dft", "energy_above_hull_meV_per_atom": 192, "magnetic_order": "none"}, "notes_on_the_results": {"notes": ["The plasma frequency is 3.92 eV in the ab plane and 2.38 along c, with a root mean square of 3.49. On their own k-mesh, these sums have 0.40 states per eV and atom at the Fermi level.", "The resistivity times λ is 13.4 × 10⁻¹⁶ Ω m² in the ab plane and 26.2 along c, with a harmonic mean of 16.0."]}, "run_times": {"this_property": ["r²SCAN single point with band energies, 5 runs (6 atoms, 726 k-points): from 13 s (bands at 115 k-points) to 18 s (bands at 320 k-points) on 4 vCPUs (Intel Xeon), summing to 82 s.", "r²SCAN single point with band energies, 2 runs (6 atoms, 726 k-points): 8 s (bands at 693 k-points) and 14 s (bands at 1,800 k-points) on 16 vCPUs (Intel Xeon).", "BoltzTraP2, band interpolation and Boltzmann transport, 4 runs (6 atoms, 6 bands): from 5 s (115 irreducible k-points) to 26 s (1,800 irreducible k-points) on 4 vCPUs (AMD EPYC), summing to 45 s.", "Together these used 14 vCPU-minutes."]}}